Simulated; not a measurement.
{"molecule": "Hf(vinyl)Cl3", "what": "The cross section and rate for the ionisation of trichloro(vinyl)hafnium by electrons, with its polarisability, in the gas", "formula": "C2H3Cl3Hf", "ligands": {"vinyl": "vinyl"}, "about": "Each species is calculated as one molecule in vacuum, in its lowest form found. Molecules are chosen to fill series, and some have never been made.", "series": ["The ions of M(vinyl)Cl3, in the gas", "The ions of HfCl3X, in the gas", "The ions of Hf(vinyl)X3, in the gas", "The ions of Hf(vinyl)₄₋ₙClₙ, in the gas"], "method": {"structure": "The lowest form found of the neutral, a singlet, from starts that the learned potential OrbMol-v2 proposed. It was relaxed in ωB97X-D3(BJ), in PySCF.", "cross_section": "The binary-encounter-Bethe (BEB) model of Kim and Rudd (Phys. Rev. A 50, 3954), a formula with no fitted constant, on the binding and kinetic energies of Hartree–Fock orbitals from PySCF 2.15.1. Those are in def2-TZVP. The level with the largest share (77%) of the orbital that ωB97X-D3(BJ)'s ion lacks is moved to ωB97M-V's vertical ionisation energy, as is any that lies above that, and the others keep Hartree–Fock's energies, which are often too deep. The rates depend strongly on those levels, so they're rougher than the peak. It's the total over all the ions that a collision gives, but leaves out excitation followed by autoionisation. Orbitals of like energies are listed together. Atoms beyond Ne have that basis uncontracted, and SBKJC core potentials, after Huo and Kim (Chem. Phys. Lett. 319, 576). Ionisation from those cores is left out.", "on_G₀W₀'s_levels": "The same sum, on ωB97X-D3(BJ)'s orbitals in that basis, with their binding energies from PySCF's G₀W₀ (density-fitted, by analytic continuation), and with no level moved. Each estimates a band of the photoelectron spectrum, without spin–orbit coupling, though beyond about 20 eV a real band often breaks up into satellites. Levels that DFT puts deeper than 40 eV only keep DFT's energies, and are marked so. A level's make-up is Löwdin's, in the free atoms' orbitals.", "dipole_and_polarisability": "ωB97M-V without its VV10 term, in PySCF, with all electrons in x2c-TZVPPall and diffuse functions. The polarisability is the electronic part alone, from the dipole in small static fields."}, "checks_against_measurements": ["On 1 measured peak cross section of a transition metal's compound, BEB on Hartree–Fock's levels is off by 0.30 Å² (2.0%), but that is too few to judge. BEB on G₀W₀'s levels is off by 9.7%.", "The rates, and the cross sections away from the peak, aren't checked.", "On 23 measured first photoelectron bands of transition metals' compounds (mostly closed shells), G₀W₀ is off by a mean of 0.25 eV (2.6%) and at most 0.7 eV, which passes the limit of 5% that was set beforehand. Their deeper levels aren't checked.", "On 16 measured polarisabilities (of hydrides, halides, three metallocenes and OsO4), ωB97M-V is off by a mean of 0.31 Å³ (3.6%), which passes the limit of 6% that was set beforehand, as do its trends. It had no case like this one, so this counts as unchecked."], "vertical_ionisation_energy_eV": {"ωB97M-V": 10.5, "PBE0-D3(BJ)": 10.35, "r²SCAN-D4": 10.17, "B2GP-PLYP-D3(BJ)": 10.54, "CCSD(T)": 10.71}, "Hartree–Fock_orbitals_[binding_eV,kinetic_eV,electrons]": [[10.8, 25.3, 2, "moved to the ionisation energy"], [11.9, 33.1, 2], [12.7, 23.5, 2], [13.1, 22.7, 4], [13.6, 22.0, 6], [14.3, 25.9, 4], [14.9, 24.2, 2], [15.8, 32.4, 2], [17.6, 26.6, 2], [21.4, 33.8, 2], [28.4, 40.6, 2], [29.5, 15.8, 6], [46.8, 43.0, 6], [83.5, 33.2, 2], [306.0, 435.9, 4]], "BEB_cross_section_Å²": {"12 eV": 0.214, "15 eV": 1.81, "20 eV": 6.05, "30 eV": 11.6, "50 eV": 16.1, "70 eV": 17.0, "100 eV": 16.5, "200 eV": 12.9, "500 eV": 7.51, "1000 eV": 4.53}, "its_peak": {"eV": 72, "Å²": 17.0}, "BEB_rate_coefficient_for_Maxwellian_electrons_m³_per_s": {"kT = 2 eV": {"value": 2.6e-16, "with_the_methods'_highest_and_lowest_ionisation_energies": [2.4e-16, 2.8e-16]}, "kT = 3 eV": {"value": 2.6e-15, "with_the_methods'_highest_and_lowest_ionisation_energies": [2.6e-15, 2.8e-15]}, "kT = 5 eV": {"value": 2e-14, "with_the_methods'_highest_and_lowest_ionisation_energies": [2e-14, 2.1e-14]}, "kT = 10 eV": {"value": 1.1e-13, "with_the_methods'_highest_and_lowest_ionisation_energies": [1.1e-13, 1.2e-13]}}, "on_G₀W₀'s_levels": {"G₀W₀_levels_[binding_eV,kinetic_eV,electrons,make-up]": [[10.7, 27.3, 2, "85% C 2p"], [10.8, 33.7, 2, "54% C 2p"], [11.9, 23.9, 2, "100% Cl 3p"], [12.3, 23.0, 4, "92% Cl 3p"], [12.7, 22.4, 6, "85% Cl 3p"], [13.3, 26.0, 4, "82% Cl 3p"], [13.9, 25.2, 2, "74% Cl 3p"], [14.5, 32.0, 2, "58% C 2p, 23% H 1s"], [16.1, 27.0, 2, "67% C 2p, 25% H 1s"], [19.2, 34.6, 2, "32% C 2s, 31% H 1s"], [24.5, 41.4, 2, "65% C 2s"], [24.8, 15.8, 6, "89% Cl 3s"], [42.6, 43.0, 6, "98% Hf 5p", "DFT's"], [74.9, 33.6, 2, "98% Hf 5s", "DFT's"], [279.9, 435.4, 4, "99% C 1s", "DFT's"]], "BEB_cross_section_Å²": {"12 eV": 0.283, "15 eV": 2.77, "20 eV": 7.57, "30 eV": 13.8, "50 eV": 18.5, "70 eV": 19.3, "100 eV": 18.5, "200 eV": 14.4, "500 eV": 8.28, "1000 eV": 4.98}, "its_peak": {"eV": 70, "Å²": 19.3}, "BEB_rate_coefficient_for_Maxwellian_electrons_m³_per_s": {"kT = 2 eV": 3.6e-16, "kT = 3 eV": 3.5e-15, "kT = 5 eV": 2.6e-14, "kT = 10 eV": 1.4e-13}, "agreement": "Its first level, at 10.74 eV, is 2% above ωB97M-V's vertical ionisation energy without its spin–orbit shift. Its peak is 13% above that on Hartree–Fock's levels, and its rate at kT = 3 eV is 34% above theirs."}, "in_ωB97M-V": {"dipole_moment_D": 1.61, "mean_polarisability_Å³": 15.8}, "atoms_in_ωB97X-D3(BJ)_Å": "Hf 0.000 0.000 0.000; C -2.671 -0.160 -1.483; C -2.130 -0.325 -0.270; H -3.734 -0.303 -1.675; H -2.080 0.126 -2.350; H -2.807 -0.614 0.535; Cl 0.208 1.777 1.486; Cl 0.917 0.476 -2.093; Cl 0.850 -1.962 0.914", "run_times": ["ωB97X-D3(BJ) relaxations of a neutral species, with its vibrations, and its single points in four functionals and with spin–orbit coupling, and its ions at that structure, its Hartree–Fock orbitals and its dipole in small fields, in PySCF (9 atoms): 876 s on 8 vCPUs (AMD EPYC).", "ωB97X-D3(BJ) single points of a neutral and its cation, with the neutral's Hartree–Fock orbitals and G0W0 levels, in PySCF (9 atoms): 88 s on 8 vCPUs (AMD EPYC)."]}